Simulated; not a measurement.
{"formula": "Ba2LaF8", "space_group": "Immm", "property": "magnetic ordering temperature, exchange couplings and magnons", "method": {"name": "r²SCAN linear response, with a classical Monte Carlo", "program": "The DFT code and UppASD 6.0.2", "known_error": "Our tests had too few crystals with such spins to give its error, but a weak ferromagnet's temperature can be over ten times too high."}, "notes": ["These values belong to the calculated collinear order, which may well not be the real one, and another order would have others.", "The spins are turned slightly, with all the electrons free to relax, and the energy is mapped on E = −Σ J e·e over pairs of unit vectors, so a positive J favours parallel spins.", "The response is on a k-mesh of 576 points, with 122 empty bands and a smearing of 0.1 eV.", "The Curie–Weiss temperature is much rougher than an ordering temperature, and can have the wrong sign where couplings compete.", "A coupling's neighbours are the number of such pairs that an atom of its first site has, on average.", "An element's sites are numbered as they come in the structure.", "The remaining notes are on the crystal's structure and ground state.", "r²SCAN can give a metal moments that are too large, or that the real one lacks, and can choose the wrong order."], "caution": "Some of these results are doubtful; see the notes after them.", "structure": {"cell": {"a": 4.425, "b": 5.963, "c": 12.85}, "sites": [["Ba", "4i", 0, 0, 0.3222], ["La", "2a", 0, 0, 0], ["F", "4h", 0, 0.2744, 0.5], ["F", "4j", 0.5, 0, 0.1824], ["F", "8l", 0, 0.2586, 0.1396]], "relaxed_in": "r²SCAN", "starting_structure": "a calculated one from the Alexandria database"}, "values": {"curie_temperature_K": 20, "mean_field_temperature_K": 75, "curie_weiss_temperature_K": 75, "model_keeps_the_order": true, "magnon_bandwidth_meV": 148, "mean_spins_with_what_they_induce_μB": {"F2": 0.5}, "chief_couplings": [{"pair": "F2–F2", "distance_Å": 4.1, "neighbours": 4, "J_meV": 0.16}, {"pair": "F2–F2", "distance_Å": 4.43, "neighbours": 2, "J_meV": 0.11}, {"pair": "F2–F2", "distance_Å": 4.69, "neighbours": 1, "J_meV": 16.1}, {"pair": "F2–F2", "distance_Å": 7.42, "neighbours": 8, "J_meV": 0.15}, {"pair": "F2–F2", "distance_Å": 7.42, "neighbours": 4, "J_meV": 0.0}, {"pair": "F2–F2", "distance_Å": 10.11, "neighbours": 2, "J_meV": 0.7}]}, "ground_state": {"method": "r²SCAN", "program": "dft", "energy_above_hull_meV_per_atom": 59, "magnetic_order": "ferromagnetic", "kind_of_order_is_decided_in_this_method": false}, "notes_on_the_results": {"notes": ["No d or f shell in it has a moment of over 0.25 μB, so the model takes the atoms with the largest moments for its spins. Such moments needn't act as rigid spins, so its temperatures may be far off.", "An oxide or a halide without a gap is often a false metal, whose couplings can be far from the real crystal's.", "In this calculation it is a metal. The moment on F1 (0.11 μB) counts as induced, and not as a spin.", "All of one atom's couplings add up to: F2 +19.3 meV. The model fades them out between 7 and 14 Å, and each sum is of the faded ones, though the chief couplings are given whole.", "In the model this order is stable against every small turn, so no spiral, canting or other order lies lower.", "Moments this small change their size as they turn, which the model leaves out, so the temperatures may be wrong by a factor of two or more.", "The magnons are from linear spin-wave theory without anisotropy, and the stiffness D of ħω = Dq² is 124 meV Å², the geometric mean of three principal values that run from 46 to 400. That is an exchange stiffness A of 0.29 pJ/m. But the long waves depend too much on distant couplings for that to be given as a value. The higher magnons would be broadened by the electrons' spin flips. The model holds these small moments at a fixed size, so its magnons may be far off.", "The remaining notes are on the crystal's structure and ground state.", "The crystal's relaxation began in space group C2/m with 11 atoms in the primitive cell, and ended within 0.03 Å of the higher symmetry of space group Immm.", "The magnetic order is undecided, since the lowest states are too close to rank with confidence.", "The ground state's Fermi level lies about 0.2 eV below a gap of about 6.6 eV, with 1 hole between them for every 11 atoms. The crystal's carriers and moments are those of holes in its anions' p bands. A functional without exact exchange spreads such holes too far, and so can a hybrid on the same symmetric structure. A real crystal would probably trap them, on single anions or in bonds between two, and not be a magnetic metal."]}, "run_times": {"this_property": ["r²SCAN single point (11 atoms, 100 k-points, spin-polarised, light settings): 18 s on 4 vCPUs (AMD EPYC).", "r²SCAN single point with exchange couplings (11 atoms, 576 k-points, spin-polarised): 19 min on 16 vCPUs (AMD EPYC).", "UppASD, classical Heisenberg Monte Carlo temperature scan with the model's ground state and spin waves (2 spins and 132 couplings per cell, supercells of some thousands of spins): 23 s on 16 vCPUs (AMD EPYC).", "Together these used 5.3 vCPU-hours."]}}